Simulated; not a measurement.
{"formula": "AgSc5Te8", "space_group": "F-43m", "property": "effective masses", "method": {"name": "r²SCAN+rVV10 without spin–orbit coupling or phonons, as the bare bands' conductivity masses, averaged over each edge's carriers at 300 K", "program": "The DFT code and BoltzTraP2 26.3.1", "known_error": "In our tests against HSE06 with spin–orbit coupling, r²SCAN's mean masses were 8% off for the electrons of 12 semiconductors and 13% off for the holes of nine, which were mostly too light."}, "notes": ["The distance to the next band is the least at one k-point, among the states within 0.1 eV of the edge.", "Spin–orbit coupling on its heavy atoms can change the masses markedly.", "Spin–orbit coupling splits a degenerate valence top, and in our tests on nine cubic crystals made the holes' density-of-states mass 1.8 times lighter.", "The remaining notes are on the crystal's structure and ground state.", "r²SCAN+rVV10 puts Cu's and Ag's filled d levels too high, so such a compound's gap is typically 0.6 to 1.1 eV too narrow, and can close.", "With spin–orbit coupling a gap in r²SCAN+rVV10 is usually too narrow, so it needn't be nearer the real one than the gap without."], "structure": {"cell": {"a": 12.068}, "sites": [["Ag", "4a", 0, 0, 0], ["Sc", "4c", 0.25, 0.25, 0.25], ["Sc", "16e", 0.6305, 0.6305, 0.6305], ["Te", "16e", 0.3831, 0.3831, 0.3831], ["Te", "16e", 0.8686, 0.8686, 0.8686]], "relaxed_in": "r²SCAN+rVV10", "starting_structure": "a calculated one from the Alexandria database"}, "values": {"electron_mass_mₑ": 0.68, "electron_density_of_states_mass_mₑ": 0.66, "effective_density_of_conduction_states_at_300_K_per_cm3": 1.4e+19, "conduction_bottom_at": "Γ", "distance_to_the_next_conduction_band_eV": 0.06, "hole_mass_mₑ": 0.97, "hole_density_of_states_mass_mₑ": 2.3, "effective_density_of_valence_states_at_300_K_per_cm3": 8.6e+19, "valence_top_at": "Γ", "distance_to_the_next_valence_band_eV": 0.0}, "ground_state": {"method": "r²SCAN+rVV10", "program": "dft", "energy_above_hull_meV_per_atom": 65, "magnetic_order": "none"}, "notes_on_the_results": {"notes": ["Three bands meet at the valence top, to within 5 meV."]}, "run_times": {"this_property": ["r²SCAN+rVV10 single point with band energies (14 atoms, 4×4×4 k-mesh, bands at 10 k-points): 22 s on 4 vCPUs (AMD EPYC).", "r²SCAN+rVV10 single point with band energies, 5 runs (14 atoms, 4×4×4 k-mesh): from 16 s (bands at 45 k-points) to 80 s (bands at 320 k-points) on 16 vCPUs (AMD EPYC), summing to 3.3 min.", "BoltzTraP2, band interpolation and Boltzmann transport (14 atoms, 6 bands, 169 irreducible k-points): 5 s on 4 vCPUs (Intel Xeon).", "Together these used 54 vCPU-minutes."]}}